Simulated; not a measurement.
{"formula": "LaTiIr2Ga", "space_group": "I-4m2", "property": "Mössbauer parameters", "of": {"nucleus": "193Ir"}, "method": {"name": "r²SCAN", "program": "dft", "known_error": "These runs use's own PAW data, which differ from the ground state's."}, "notes": ["Spin–orbit coupling is left out, which can move the gradients at and beside Ir. In our tests it moved some heavy elements' by next to nothing, and Bi's in Bi₂Se₃ by over half."], "values": {"sites": {"Ir": {"isomer_shift_mm_per_s": 1.96, "quadrupole_splitting_mm_per_s": -5.05, "Vzz_1e21_V_per_m2": -29.8, "asymmetry": 0.78, "Vzz_axis": "along c (towards a neighbouring Ir)"}}}, "structure": {"cell": {"a": 4.093, "c": 11.529}, "sites": [["La", "2a", 0, 0, 0], ["Ti", "2c", 0, 0.5, 0.25], ["Ir", "4e", 0, 0, 0.3846], ["Ga", "2d", 0, 0.5, 0.75]], "relaxed_in": "r²SCAN", "starting_structure": "a calculated one from the Alexandria database"}, "ground_state": {"method": "r²SCAN", "program": "dft", "energy_above_hull_meV_per_atom": 29, "magnetic_order": "none"}, "notes_on_the_results": {"notes": ["The parameters are for atoms at rest. Velocities are for the γ ray of 73 keV. The splitting has the sign of eQVzz, for the ground level's tabulated quadrupole moment Q of +751 mb (Stone, IAEA, INDC(NDS)-0833, 2021).", "By Löwdin's projections in the DFT code, Ir's d orbitals hold 8.06 electrons, and dxy + dx²−y² − (dxz + dyz)/2 − dz² is +0.13, with z along the axis of Vzz. These counts move charge from anions to cations, so they compare only between sites with like neighbours, and to about 0.03 electron. A positive imbalance makes Vzz more positive, but uneven p orbitals, which aren't counted, often outweigh it.", "The isomer shift is against Ir metal, from the density at the nucleus by a straight line that is fitted to the measured shifts of 7 sites. So few sites make the known error itself unsure, and five of them are complex ions, which we calculated in salts of our own choice."]}, "run_times": {"this_property": ["r²SCAN single point with electric field gradients (5 atoms, 4,000 k-points): 50 s on 4 vCPUs (Intel Xeon).", "r²SCAN single point with electric field gradients on a coarser k-mesh as a check (5 atoms, 1,944 k-points): 39 s on 4 vCPUs (Intel Xeon).", "r²SCAN single point (5 atoms, 864 k-points): 22 s on 4 vCPUs (AMD EPYC).", "Together these used 7.4 vCPU-minutes."]}}